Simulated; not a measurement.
{"formula": "Y5AlS4", "space_group": "I4/m", "property": "electric field gradients and quadrupole couplings", "method": {"name": "r²SCAN", "program": "dft", "known_error": "In our tests on 74 crystals, 83 quadrupole couplings of various elements lay typically 10% from the measured ones, and within 25% four times in five, though small ones can be far off."}, "notes": ["The gradients are for atoms at rest. Vzz is the tensor's principal value of largest size. A coupling is the size of eQVzz/h, for the isotope's tabulated quadrupole moment Q (Stone, IAEA, INDC(NDS)-0833, 2021). A site's number counts its element's sites in the structure's order."], "caution": "Some of these results are doubtful; see the notes after them.", "structure": {"cell": {"a": 8.93, "c": 5.628}, "sites": [["Y", "2a", 0, 0, 0], ["Y", "8h", 0.1968, 0.399, 0], ["Al", "2b", 0, 0, 0.5], ["S", "8h", 0.1003, 0.697, 0]], "relaxed_in": "r²SCAN", "starting_structure": "a calculated one from the Alexandria database"}, "values": {"sites": {"Y1": {"Vzz_1e21_V_per_m2": -7.57, "asymmetry": 0.0}, "Y2": {"Vzz_1e21_V_per_m2": -5.11, "asymmetry": 0.01}, "Al": {"Vzz_1e21_V_per_m2": 0.66, "asymmetry": 0.0, "Vzz_axis": "along c (towards a neighbouring Y)", "isotope": "27Al", "quadrupole_coupling_size_MHz": 2.34, "highest_NQR_line_MHz": 0.703}, "S": {"Vzz_1e21_V_per_m2": -0.79, "asymmetry": 0.82, "isotope": "33S", "quadrupole_coupling_size_MHz": 1.32, "highest_NQR_line_MHz": 0.731}}}, "ground_state": {"method": "r²SCAN", "program": "dft", "energy_above_hull_meV_per_atom": 34, "magnetic_order": "none"}, "notes_on_the_results": {"notes": ["By Löwdin's projections, Al's p orbital along the axis of Vzz holds 0.85 electrons, and the two across it 0.93 each on average. These counts move charge from anions to cations, so they compare only between sites with like neighbours, and to about 0.03 electron. In our tests an imbalance of under 0.2 electron followed the gradient poorly.", "At Y1, Y2 and S, a coarser mesh of k-points may change the gradient by up to a quarter, or by 0.04 × 10²¹ V/m² where it is small.", "Where the asymmetry is near 1, Vzz's sign and axis say little."]}, "run_times": {"this_property": ["r²SCAN single point with electric field gradients, 2 runs (10 atoms): 8 s (864 k-points) and 13 s (2,048 k-points) on 16 vCPUs (AMD EPYC).", "r²SCAN single point (10 atoms, 384 k-points): 22 s on 4 vCPUs (AMD EPYC).", "Together these used 7.1 vCPU-minutes."]}}